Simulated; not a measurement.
{"formula": "KNaIn2Br8", "space_group": "I-4m2", "property": "effective masses", "method": {"name": "r²SCAN+rVV10 without spin–orbit coupling or phonons, as the bare bands' conductivity masses, averaged over each edge's carriers at 300 K", "program": "The DFT code and BoltzTraP2 26.3.1", "known_error": "We have no test on bands as narrow as its holes', whose masses depend strongly on the functional, and whose real carriers often hop as small polarons, while in our tests the electrons' masses of 12 semiconductors were 8% off HSE06's."}, "notes": ["A carrier's mass is the harmonic mean over directions.", "The distance to the next band is the least at one k-point, among the states within 0.1 eV of the edge.", "Spin–orbit coupling on its heavy atoms can change the masses markedly.", "The remaining notes are on the crystal's structure and ground state.", "The gap of a halide in r²SCAN+rVV10 is typically 25 to 35% too narrow, by our tests."], "values": {"electron_mass_mₑ": 0.42, "electron_masses_by_direction_mₑ": {"in the ab plane": 0.52, "along c": 0.3}, "electron_density_of_states_mass_mₑ": 0.42, "effective_density_of_conduction_states_at_300_K_per_cm3": 6.8e+18, "conduction_bottom_at": "Γ", "distance_to_the_next_conduction_band_eV": 0.97, "hole_mass_mₑ": 3.9, "hole_masses_by_direction_mₑ": {"in the ab plane": 6.7, "along c": 2.1}, "hole_density_of_states_mass_mₑ": 9.1, "effective_density_of_valence_states_at_300_K_per_cm3": 6.9e+20, "valence_top_at": "Γ", "distance_to_the_next_valence_band_eV": 0.0}, "structure": {"cell": {"a": 10.168, "c": 8.651}, "sites": [["K", "2a", 0, 0, 0], ["Na", "2c", 0, 0.5, 0.25], ["In", "2b", 0, 0, 0.5], ["In", "2d", 0, 0.5, 0.75], ["Br", "8i", 0.1955, 0, 0.6786], ["Br", "8i", 0.3129, 0, 0.0607]], "relaxed_in": "r²SCAN+rVV10", "starting_structure": "a calculated one from the Alexandria database"}, "ground_state": {"method": "r²SCAN+rVV10", "program": "dft", "energy_above_hull_meV_per_atom": 77, "magnetic_order": "none"}, "run_times": {"this_property": ["r²SCAN+rVV10 single point with band energies, 2 runs (12 atoms, 3×3×3 k-mesh): 6 s (bands at 1 k-point) and 10 s (bands at 18 k-points) on 4 vCPUs (AMD EPYC).", "r²SCAN+rVV10 single point with band energies, 5 runs (12 atoms, 3×3×3 k-mesh): from 11 s (bands at 137 k-points) to 45 s (bands at 320 k-points) on 16 vCPUs (Intel Xeon), summing to 2.1 min.", "BoltzTraP2, band interpolation and Boltzmann transport (12 atoms, 11 bands, 292 irreducible k-points): 10 s on 4 vCPUs (Intel Xeon).", "Together these used 35 vCPU-minutes."]}}